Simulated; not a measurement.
{"formula": "Na2YCuF8", "space_group": "P-1", "property": "Bader charges", "method": {"name": "r²SCAN, with Bader's analysis of the density", "program": "our DFT code", "known_error": "In our tests on over 100 crystals, our DFT code's and VASP's mean charges of an element differed by 0.01 e in the median, and by about 0.3 e at most, in perchlorates, where our DFT code's match a calculation with all the electrons."}, "notes": ["Sites are numbered by element in the order of the structure's list, and are given only where an element's atoms differ by 0.05 e or more.", "A Bader charge is not an oxidation state: in a salt it's usually smaller, and in an alloy it also counts how the atoms share the space.", "Our own script averages the atoms' charges, and gives any maximum of the density on a bond between two like atoms of a non-metal or metalloid to those atoms.", "The remaining notes are on the crystal's structure and ground state.", "In our tests on oxides and fluorides of Cu or Ag that is beyond divalent, the gap in r²SCAN was typically 45 to 65% narrower than HSE06's, which may itself be too wide."], "values": {"mean_charges_e": {"Na": 0.91, "Y": 2.4, "Cu": 1.59, "F": -0.73}, "charges_of_unlike_sites_e": {"F1": -0.83, "F2": -0.63, "F3": -0.64, "F4": -0.81}, "mean_basin_volumes_Å3": {"Na": 8.2, "Y": 12.6, "Cu": 9.3, "F": 15.8}}, "structure": {"cell": {"a": 3.562, "b": 4.934, "c": 9.408, "alpha": 93.9, "beta": 90.05, "gamma": 92.09}, "sites": [["Na", "2i", 0.498, 0.4761, 0.7265], ["Y", "1a", 0, 0, 0], ["Cu", "1b", 0, 0, 0.5], ["F", "2i", 0.0083, 0.6766, 0.837], ["F", "2i", 0.025, 0.82, 0.3338], ["F", "2i", 0.3598, 0.2327, 0.4533], ["F", "2i", 0.4932, 0.8133, 0.0936]], "relaxed_in": "r²SCAN", "starting_structure": "a calculated one from the Alexandria database"}, "ground_state": {"method": "r²SCAN", "program": "our DFT code", "energy_above_hull_meV_per_atom": 91, "magnetic_order": "none"}, "run_times": {"this_property": ["Our DFT code, r²SCAN single point with Bader charges (12 atoms, 240 k-points): 12 s on 16 vCPUs (Intel Xeon)."]}}